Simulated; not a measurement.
{"fragment": "Si3H8", "formula": "Si3H8", "covered_by": "CH3O*, 12 in the cell, or 7.9 a nm²", "face": "TaSi₂(10-12)", "about": "Part of a network of reactions for the thermal atomic layer deposition of TaSi2 on itself. The slab was cut from the crystal at rev-vdW-DF2's lattice (a = 4.800, c = 6.586 Å), and is 7.6 Å thick, with its lowest 52% of atoms held and Si outermost. In rev-vdW-DF2 it had the lowest surface energy of 24 endings of 6 low-index faces that aren't polar, each in its smallest cell, at chemical potentials midway between those of the film's equilibria with its two neighbouring solids. In rev-vdW-DF2's tests of this slab with Cl, CO and an adatom, a finer k-mesh than the energies' moved an energy of adsorption by up to 0.009 eV (0.6%), a wider cell (where the site was the same) by 0.01 eV (0.7%), and more held layers by 0.06 eV (3.8%), where the percentages are of those energies' mean size.", "method": "Plane-wave PAW DFT in our DFT code. rev-vdW-DF2 made the structures and vibrations, from starts that learned potentials proposed, and r²SCAN+rVV10, optB88-vdW and RPBE are single points on those structures. optB88-vdW is close kin to rev-vdW-DF2, so their agreement shows little. RPBE has no dispersion, so it binds large fragments too weakly, to the slab and to each other. A star marks what is adsorbed. Energies are electronic, with no zero-point energy unless they say so. PET-MAD ran with D3 dispersion. The slab is Ta27Si60, with its lowest 45 atoms held, in a cell of 1.53 nm² by 30 Å, with a dipole correction. Its k-mesh is 2×2 shifted for structures and 3×3 shifted for energies, which are extrapolated from a Gaussian smearing of 0.2 eV. Each energy had a search for lower electronic states. rev-vdW-DF2's also tested for a magnet, and the other methods have spin only where it found one. In a bond or a structure the slab's atoms are marked (s) and the layer's (l), and z is from the slab's highest atom under the layer alone. Atoms count as bonded within 1.22 times the sum of their covalent radii plus 0.1 Å, and hollows of different stacking aren't told apart. Wavenumbers are with the slab held still, so by the reduced mass the stretch of a bond to one of its atoms is too low, by up to about half where that atom is much the lighter. The layer is held still too, so the stretch of a heavy atom's bond to one of its light atoms can be several times too low. The layer's copies are spectators, and whatever the equation names is added to them. Every structure has that same count, which stay whole on the slab but are arranged anew, and its energy is taken against the layer alone, as its own search arranged it, which needn't be the lowest way. What is added can squeeze the spectators into the rest of a small cell, which can cost more than on a wide face at this coverage. Only a metal atom that is added, bare or in a complex, may bond to spectators, and not if one of its ligands is their like. Any other bond to one counts as another species, and so as another step. Whether such a layer would form, or last at a process's temperature, isn't tested here.", "the_layer_alone_in_rev-vdW-DF2": {"copies_by_their_bonds": {"O to 1 Si and 1 Ta": 7, "O to 1 Si": 5}, "it_rebuilds_the_face": "It moves atoms of the slab by up to about 1.5 Å."}, "known_errors": ["Against 9 binding energies of H, O and small molecules on Ru, Rh and Ir, derived from measurements, the mean absolute error was 0.33 eV (29% of the mean size) in rev-vdW-DF2, 0.49 (43%) in r²SCAN+rVV10, 0.33 (29%) in optB88-vdW and 0.29 (25%) in RPBE. In rev-vdW-DF2, all of them were too strong. RPBE's error is mostly that of NH₃ and two alkanes, which it binds too weakly or not at all. In rev-vdW-DF2, 7 differences between them of over 0.2 eV (0.61 on average) were 25% off, and 100% had the right sign. So rev-vdW-DF2 missed our pass mark (0.2 eV and 25%, with differences under 50% off and 85% right in sign). Trends between faces are barely tested. No measured case had a halogen, a precursor or a large ligand, or was on Mo or a compound.", "That check is of clean faces. Among spectators only two values were checked, water's binding among O on Ru and CO's barrier to burning among O on Rh (with 0.44 of a layer, against the measured 0.5), and the mean absolute error was 0.18 eV (20% of the mean size) in rev-vdW-DF2, 0.33 (37%) in r²SCAN+rVV10, 0.18 (21%) in optB88-vdW and 0.27 (30%) in RPBE. These are too few for a pass.", "A lower arrangement may exist. A fragment that is no step's reactant has seldom had such a start.", "Of 161 random states and tops on covered faces, a search twice as long from another seed found one lower by over 0.1 eV for 29 (18%), by 1.12 eV at most, and only a higher one for 25. It found one for 1 of the 2 that had none.", "In 14 random cases with no spin in the narrower cells, VASP's r²SCAN+rVV10 gave the saddles' heights over their two ends within 0.008 eV of this program's on average (1.0% of their mean size), and 0.04 eV at worst."], "search": "The learned potential PET-MAD relaxed 112 starts, and then 96 changes to the lowest. The starts brought the free molecule down onto the layer or into a hole in it, or took its poses from the clean face, so a lower form may lie behind a barrier. One more had DFT's state on the clean face, held while the spectators settled. Some were set aside, as one of the slab's atoms left its site (20 starts); it broke up (18 starts); it bonded to a spectator (3 starts); two spectators came within bonding distance (1 start). Another learned potential relaxed the lowest again. DFT relaxed 7 of the proposed structures.", "reaction": "Si3H8(g) → Si3H8*", "its_energy_eV": {"covered": {"rev-vdW-DF2": -0.38, "r²SCAN+rVV10": -0.37, "optB88-vdW": -0.53, "RPBE": 0.24, "range": "0.77 eV, 203% of their mean size (0.16 eV without RPBE)", "signs": "differ, but only by RPBE's"}, "clean": {"rev-vdW-DF2": -1.15, "r²SCAN+rVV10": -1.23, "optB88-vdW": -1.01, "RPBE": -0.08}}, "rise_from_the_clean_face_eV": {"rev-vdW-DF2": 0.77, "r²SCAN+rVV10": 0.85, "optB88-vdW": 0.48, "RPBE": 0.33, "range": "0.52 eV, 86% of their mean size (0.37 eV without RPBE)", "signs": "agree"}, "entrance": {"about": "A rough estimate of what it costs to get through the layer. PET-MAD pressed the molecule through the layer onto the slab and lifted it off in several ways, and DFT relaxed only the highest point of the lowest one or two, with the height of its centre held and springs that keep its bonds from stretching far, which can raise it. A point whose layer then moved by over 0.8 Å is passed over, so the easiest way in may be lower. It lay 2.8 Å from the slab. That is no saddle, it includes any rearranging of the layer, and the factor has no entropy. In rev-vdW-DF2 it takes 0.5 eV/Å to hold it there, so it's on a steep slope, and the top lies elsewhere. The layer moved by up to 0.8 Å in that relaxation, so a point further in may lie higher.", "above_the_free_molecule_eV": {"rev-vdW-DF2": 2.13, "r²SCAN+rVV10": 2.11, "optB88-vdW": 2.0, "RPBE": 3.65, "range": "1.65 eV, 67% of their mean size (0.13 eV without RPBE)", "signs": "agree"}, "°C": [200, 300, 400], "log10_Boltzmann_factor": {"rev-vdW-DF2": [-22.7, -18.7, -15.9], "r²SCAN+rVV10": [-22.4, -18.5, -15.8], "optB88-vdW": [-21.3, -17.6, -15.0], "RPBE": [-38.9, -32.1, -27.3], "range": [17.6, 14.5, 12.3], "range_without_RPBE": [1.4, 1.1, 0.9]}}, "in_rev-vdW-DF2": {"bonded": "it lies clear of the slab", "bonded_on_the_clean_face": "Si to 1 Si and 2 Ta; H to 1 Ta (×2)", "bonds_to_the_slab_Å": "none, and the nearest contact is 3.93 Å", "own_bonds_Å": {"Si1–H2": 1.5, "Si1–H3": 1.49, "Si1–H4": 1.5, "Si1–Si5": 2.35, "Si5–H6": 1.49, "Si5–H7": 1.5, "Si5–Si8": 2.35, "Si8–H9": 1.49, "Si8–H10": 1.49, "Si8–H11": 1.5}, "bader_charge_e": 0.01, "bader_charges_e": {"Si1": 1.91, "Si5": 1.32, "Si8": 1.92}, "work_function_eV": {"the_layer_alone": 2.97, "with_it": 3.1}, "wavenumbers_cm-1": "26 34 40 52 63 93 102 126 162 328 379 414 420 453 549 578 680 702 844 858 901 915 918 921 926 2118 2130 2139 2146 2150 2153 2155 2167", "to_the_nearest_spectators_Å": ["H6–H(l) 2.39", "H4–H(l) 2.92", "Si8–H(l) 3.27"], "structure_Å": "Si1 0.00 0.00 4.90; H2 -0.45 1.26 4.22; H3 -0.08 0.21 6.37; H4 -0.94 -1.10 4.52; Si5 2.19 -0.57 4.28; H6 2.29 -0.67 2.79; H7 3.13 0.50 4.76; Si8 2.77 -2.61 5.28; H9 2.90 -2.44 6.76; H10 1.70 -3.63 5.03; H11 4.06 -3.15 4.75; H(l) 2.11 1.00 1.10; H(l) -2.34 -2.32 2.27; H(l) 2.72 -3.09 2.05"}, "notes": ["Si3H8* is bound differently on the clean face (Si to 1 Si and 2 Ta; H to 1 Ta (×2)), so the two faces' values are of unlike states."], "doubts": ["Some of these results are doubtful; see the notes after them."], "notes_on_the_results": {"doubts": ["Si3H8*, with the layer, moves an atom of the slab by about 1.4 Å, so it doesn't simply lie on the face as that was cut.", "In rev-vdW-DF2 1 of 7 starts of Si3H8* didn't stay as they were. The lowest of those became SiH3SiH2SiH2* + H*, 0.73 eV above the given state, which may be short-lived.", "On PET-MAD 29 of 112 starts of Si3H8* broke up, so it may split where it reaches the slab, as most of those starts put it in a ready hole in the layer. Its state is only the lowest that stayed whole.", "In rev-vdW-DF2 3 of 4 starts of Si3H8* on the clean face didn't stay as they were. The lowest of those became SiH3SiH2* + SiH2* + H*, 0.81 eV below the given state, which may be short-lived.", "On PET-MAD 12 of 48 starts of Si3H8* on the clean face broke up, so it may split as it lands. Its state is only the lowest that stayed whole."]}, "run_times": ["a search for a fragment's layers with the learned potential PET-MAD (197 atoms): 11,168 s on 16 vCPUs (AMD EPYC).", "anneals by molecular dynamics, and relaxations with a learned potential, and not DFT (147 atoms): 72 s on one shared H100.", "relaxations with a learned potential, and not DFT, 2 runs (147 to 158 atoms): 3 to 4 s each on one shared H100.", "rev-vdW-DF2 relaxation of a slab in our DFT code, 12 runs (147 to 158 atoms): 308 to 1,260 s each on 16 vCPUs (AMD EPYC, Intel Xeon).", "rev-vdW-DF2 single point on a slab in our DFT code, with a search for lower electronic states, 9 runs (147 to 158 atoms): 39 to 1,274 s each on 16 vCPUs (AMD EPYC, Intel Xeon).", "a search for a fragment's poses with the learned potential PET-MAD (98 atoms): 548 s on 16 vCPUs (AMD EPYC).", "a search for a fragment's poses among spectators with the learned potential PET-MAD (158 atoms): 4,449 s on 16 vCPUs (Intel Xeon).", "a search for spectators' places around a held fragment with the learned potential PET-MAD (158 atoms): 736 s on 16 vCPUs (Intel Xeon).", "r²SCAN+rVV10 single point on a slab in our DFT code, with a search for lower electronic states, 5 runs (147 to 158 atoms): 220 to 490 s each on 16 vCPUs (AMD EPYC, Intel Xeon).", "optB88-vdW single point on a slab in our DFT code, with a search for lower electronic states, 5 runs (147 to 158 atoms): 89 to 258 s each on 16 vCPUs (AMD EPYC, Intel Xeon).", "RPBE single point on a slab in our DFT code, with a search for lower electronic states, 5 runs (147 to 158 atoms): 68 to 170 s each on 16 vCPUs (AMD EPYC, Intel Xeon).", "rev-vdW-DF2 force constants of an adsorbate by finite differences in our DFT code, 2 runs (158 atoms): 1,061 to 1,261 s each on 16 vCPUs (Intel Xeon).", "rev-vdW-DF2 relaxation with a molecule's height held in our DFT code, with the learned potential PET-MAD choosing the steps (158 atoms): 311 s on 16 vCPUs (Intel Xeon)."]}